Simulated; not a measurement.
{"formula": "Sr2In2O5", "space_group": "Ima2", "property": "point defect", "of": {"defect": "Sn on In's site", "site": ["In", "4a", 0, 0, 0.4866]}, "method": {"name": "DD-RSH-CAM supercell at one k-point, with the atoms held where r²SCAN left them after a search in PBEsol, and corrected for its size", "program": "VASP 6.6.1, with our DFT code for the band gap and the permittivities, and pydefect 0.10.1 for the correction", "known_error": "Seventeen donors' levels were 0.19 eV from measured ones on average, but the six deeper than 0.1 eV were 0.4 off and the worst 1.7."}, "notes": ["Charges from +1 to −1 were calculated, in a supercell of 90 atoms whose images lie 12.2 Å apart. There, at one mean-value k-point, away from Γ, VASP relaxed nine defect structures with PBEsol, and then, with r²SCAN, the best at each charge that the defect held. A relaxation stops, often at its first step in the second functional, once it is predicted to gain under 4 meV more in the first or 8 meV in the second, and that gain is counted. One that runs out of steps may have up to 50 meV left. The size correction (after Kumagai and Oba) uses a static permittivity of 11.4 to 15.8 by axis. Of two sites it is on the one that is lowest at a charge of +1, by 0.77 eV in PBEsol. Its other charges were started only there, and on another site its levels may differ.", "Only the nearest neighbours are listed, so longer bonds may be left out.", "The remaining notes are on the crystal's structure and ground state.", "The gap of an oxide of Zn, Cd, In or tetravalent Sn in r²SCAN is often half the real one."], "caution": "Some of these results are doubtful; see the notes after them.", "structure": {"cell": {"a": 15.862, "b": 6.066, "c": 5.837}, "sites": [["Sr", "8c", 0.107, 0.025, 0], ["In", "4a", 0, 0, 0.4866], ["In", "4b", 0.25, 0.5634, 0.028], ["O", "4b", 0.25, 0.6178, 0.3858], ["O", "8c", 0.0161, 0.7442, 0.2403], ["O", "8c", 0.1385, 0.0782, 0.4436]], "relaxed_in": "r²SCAN", "starting_structure": "a measured one from the Crystallography Open Database"}, "values": {"host_band_gap_eV": 3.56, "stable_charges": [1, 0], "transition_levels": [{"charges": "+1/0", "above_valence_band_eV": 3.53, "below_conduction_band_eV": 0.03, "kind": "shallow donor"}]}, "ground_state": {"method": "r²SCAN", "program": "our DFT code", "energy_above_hull_meV_per_atom": 46, "magnetic_order": "none"}, "notes_on_the_results": {"notes": ["VASP then ran DD-RSH-CAM on two of the defect's structures and on the perfect cell, with the atoms held. Those are the states that were stable in r²SCAN or might become so, and the hybrid hasn't tested any other charge. The valence-band top is the perfect cell's highest level, moved by r²SCAN's step from its k-point to the true top, and the gap of 3.6 eV is DD-RSH-CAM's by our DFT code. DD-RSH-CAM's share of exact exchange falls from 100% at short range to 26% at long range, which is the inverse of the crystal's electronic permittivity, and is half way between at 0.4 Å.", "As the Fermi level rises through the gap, the defect's charge goes from +1 to 0. (+1/0) is shallow: no deeper state of its electron was found, and a hydrogen-like model with a calculated band mass of 0.33 free-electron masses binds it by roughly 0.027 eV. No negative state was found to be stable in the gap.", "Counting from the valence-band top, the study from r²SCAN's energies, in HSE06's gap of 2.3 eV, has (+1/0) shallow, about 0.027 eV from the conduction-band bottom by a hydrogen-like model.", "At a charge of +1, it has 6 O at 2.04 to 2.16 Å, where In had 6 O at 2.11 to 2.26 Å.", "In DD-RSH-CAM some of the charge is in a band at a charge of 0, so that state is left out.", "At a charge of −1 the extra electrons spread widely from each of the search's usual starting structures that settled in PBEsol, whose conduction band lies too low. So four distorted starting structures were relaxed again at a k-point where that band lies 0.41 eV higher. None gave a settled structure with those electrons localised in the gap. A DX centre isn't ruled out.", "These further numbers aren't settled. A state at a charge of 0 isn't counted, since some of the charge is in a band. If it is counted, then by DD-RSH-CAM's own states, at +1 and 0, (+1/0) lies 0.13 eV inside the conduction band. The energy of so spread an electron depends on the cell. At its one k-point, the perfect crystal's lowest empty level lies 0.66 eV above the conduction-band bottom, and the electron gains up to 0.41 eV by exchange with itself.", "A shallow level's depth isn't the hybrid's own, since the model takes its mass and permittivity from the study in r²SCAN. In our tests on nine oxides of Zn, Cd or main-group metals, DD-RSH-CAM's gap was always wider than the measured one, by 0.7 eV on average. So this gap may be too wide, and levels may lie nearer one edge or both than is given."]}, "run_times": {"this_property": ["Our DFT code, r²SCAN DFPT permittivity and Born charges with their ground state (18 atoms, 120 k-points, further k-points of its own for the field's response): 5.2 min on 4 vCPUs (Intel Xeon 6975P-C).", "Our DFT code, RPA@r²SCAN dielectric matrix at one q-point with its ground state (18 atoms, 4 k-points, 1,172 empty bands, 150 eV screening cutoff): 31 s on 16 vCPUs (AMD EPYC).", "Our DFT code, DD-RSH-CAM single point (18 atoms, 64 k-points): 4.8 min on 16 vCPUs (Intel Xeon).", "Our DFT code, r²SCAN single point (18 atoms, 32 k-points): 14 s on 4 vCPUs (Intel Xeon 6975P-C).", "Our DFT code, HSE06 single point (18 atoms, 64 k-points): 2.0 min on 16 vCPUs (AMD EPYC).", "Our DFT code, r²SCAN single point with band energies (18 atoms, 64 k-points, bands at 4 k-points): 25 s on 4 vCPUs (Intel Xeon).", "Our DFT code, r²SCAN DFPT Γ-point phonons, permittivity and Born charges with their ground state (18 atoms, 120 k-points, further k-points of its own for the field's response): 1.8 min on 16 vCPUs (AMD EPYC).", "pydefect, finite-size charge corrections, 10 runs: 2 s each on 4 vCPUs, summing to 20 s.", "Its runs, timed or not, include those on the perfect crystal, and the semilocal search for the defect's structures."]}}